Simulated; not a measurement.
{"material": "CoSi on AlN(0001)", "family": "contacts to nitride semiconductors", "design": {"semiconductor": "AlN", "face": "(0001)", "contact": "CoSi"}, "name": "CoSi on AlN(0001)", "semiconductor": "AlN", "semiconductor_face": "(0001)", "contact": "CoSi", "contact_structure": "FeSi type", "contact_space_group": "P2_13", "spin": "none, so any magnetic order is left out", "terminating_element": null, "segregated_element": null, "method": "Periodic cells of alternating semiconductor and contact, each with two interfaces and its own orientation of the contact, which takes the strain. The learned potential PET-MAD chose each cell's endings and arrangement. Our DFT code then relaxed all but the semiconductor's middle in r²SCAN (PAW, 480 eV). A barrier joins r²SCAN's Fermi level to the bulk's HSE06 band edges through the electrostatic potential in that middle, with spin–orbit coupling in the valence edge. It is the named face's, and the interface energy is the mean of that face's and the opposite one's. The interface energy is against the bulk semiconductor and the strained contact, whose strain energy is the learned potential's, at the chemical potentials given, which are in the middle of any range that is left free, and against the pure element for any added atoms. That with no reservoir has each cell at the potentials that favour it least, of those that the two crystals allow. A relaxation has settled once its forces are under 0.12 eV/Å and the next step promises under 0.03 eV, or once they are under 0.35 eV/Å and two steps have gained under 0.03 eV.", "check_against_measurements": {"summary": "This method failed its comparison with measurements on such contacts. Against published electron barriers of 13 contacts on GaN and AlN, it was 1.16 eV off (root mean square), though studies of n-type and p-type layers differ by more than that among themselves. Within one study, the difference between two contacts was 1.00 eV off, which is worse than the 0.42 eV of predicting none. AlGaN₂, BN, most compounds and interface energies are unchecked. That comparison came before the search was made to favour stoichiometric faces, and a rerun of most of its cases was still worse than predicting none. The calculated gaps of GaN and AlN are 3.15 and 5.61 eV, against a measured 3.43 (Liu et al., MRS Proceedings) and 6.02 (Physical Review B 82, 075208, 2010). So these values are this method's, and aren't known to be a real contact's.", "properties": {}}, "notes": ["with one cell, the barrier is that of the arrangement found, and another search could give a different one", "on this polar face the barrier is rough, as the potential's slope in the semiconductor's middle is followed in a straight line to the face", "every interface is clean and at 0 K; the search lets the outer 3 to 4 Å of each crystal mix, which for a reactive metal can take up most or all of the contact, as that may be only 11 Å thick", "the search is short and can miss the lowest arrangement, and the barriers have no image lowering or band bending", "the k-mesh is shifted to leave out the zone's centre, so states at a band's very edge aren't sampled; a negative barrier means that the Fermi level lies in the band, and its size is rough", "VASP supplied the band edges' small steps from the k-mesh to the true extrema, and the spin–orbit shift", "in choosing the cells, any more or less N than a stoichiometric face has was priced at whichever end of the semiconductor's range of chemical potentials favours it least", "the search could add or remove outer atoms, so the element that meets the contact needn't be the one that usually ends this face"], "electron_barrier_eV": 2.51, "hole_barrier_eV": 3.1, "hse06_band_gap_eV": 5.61, "interface_energy_J_per_m2": 2.68, "interface_energy_with_no_reservoir_J_per_m2": 2.92, "values_are": "means over the cells", "cells_without_a_result": 0, "barrier_standard_error_eV": 0.27, "barrier_standard_error_is": "from the 0.27 eV by which such a contact's cells usually scatter", "chemical_potentials_against_the_elements_eV": {"Al": -1.63, "N": -1.63, "Co": -0.49, "Si": -0.49}, "cells": [{"contact_face": "(111)", "contact_strains_percent": [0.2, 0.2], "area_angstrom2": 33.4, "formula": "Al36Co21N36Si23", "electron_barrier_eV": 2.51, "hole_barrier_eV": 3.1, "interface_energy_J_per_m2": 2.68, "rough_electron_barrier_at_the_opposite_face_eV": 2.0, "k_mesh": [6, 6, 1], "largest_force_eV_per_angstrom": 0.088, "relaxation_settled": true, "thickest_mixed_layer_angstrom": 0.0, "contact_atoms": 44, "contact_atoms_over_3.6_angstrom_from_the_semiconductors": 32, "structure_from_the_learned_potential": {"lattice_angstrom": [[6.212, 0.0, 0.0], [-3.106, 5.38, 0.0], [0.002, 1.796, 37.176]], "species": ["Co", "Si", "Si", "Si", "Co", "Co", "Co", "Co", "Si", "Si", "Si", "Si", "N", "N", "N", "N", "Al", "Al", "Al", "Al", "N", "N", "N", "N", "Al", "Al", "Al", "Al", "N", "N", "N", "N", "Al", "Al", "Al", "Al", "N", "N", "N", "N", "Al", "Al", "Al", "Al", "N", "N", "N", "N", "Al", "Al", "Al", "Al", "N", "N", "N", "N", "Al", "Al", "Al", "Al", "N", "N", "N", "N", "Al", "Al", "Al", "Al", "N", "N", "N", "N", "Al", "Al", "Al", "Al", "N", "N", "N", "N", "Al", "Al", "Al", "Al", "Co", "Si", "Si", "Si", "Co", "Co", "Co", "Si", "Co", "Si", "Si", "Si", "Co", "Co", "Co", "Si", "Co", "Si", "Si", "Si", "Co", "Co", "Co", "Si", "Co", "Si", "Si", "Si", "Co", "Co", "Co", "Si"], "cartesian_positions_angstrom": [[6.211, -0.001, -15.2], [4.699, 1.576, -14.552], [2.492, 3.281, -14.553], [2.121, 0.518, -14.552], [-1.565, 3.862, -13.609], [1.021, 4.799, -13.609], [0.538, 2.087, -13.604], [3.103, 1.792, -13.01], [6.209, -0.006, -12.34], [-1.259, 2.365, -12.04], [-0.431, 5.282, -12.041], [1.679, 3.107, -12.039], [0.0, -0.002, -10.357], [-1.467, 2.633, -10.269], [-0.089, 5.331, -10.27], [1.557, 2.788, -10.268], [3.106, 1.791, -9.739], [0.068, 1.77, -9.639], [-1.604, 4.431, -9.64], [1.536, 4.551, -9.64], [3.106, 1.792, -7.846], [0.023, 1.783, -7.785], [1.549, 4.506, -7.785], [-1.572, 4.466, -7.785], [3.09, 0.007, -7.169], [4.659, 2.671, -7.169], [1.567, 2.698, -7.169], [-0.001, -0.001, -7.139], [-0.0, -0.001, -5.274], [-1.553, 2.683, -5.292], [3.1, 0.002, -5.292], [1.558, 2.692, -5.292], [1.549, 4.485, -4.665], [3.106, 1.792, -4.664], [-1.554, 4.478, -4.665], [0.003, 1.794, -4.665], [1.553, 4.483, -2.781], [3.106, 1.793, -2.781], [-1.553, 4.483, -2.781], [0.0, 1.793, -2.781], [0.0, 0.0, -2.193], [-1.553, 2.69, -2.193], [3.106, 0.0, -2.193], [1.553, 2.69, -2.193], [0.0, 0.0, -0.294], [-1.553, 2.69, -0.294], [3.106, 0.0, -0.294], [1.553, 2.69, -0.294], [1.553, 4.483, 0.294], [3.106, 1.793, 0.294], [-1.553, 4.483, 0.294], [0.0, 1.793, 0.294], [1.553, 4.483, 2.193], [3.106, 1.793, 2.193], [-1.553, 4.483, 2.193], [0.0, 1.793, 2.193], [0.0, 0.0, 2.781], [-1.553, 2.69, 2.781], [3.106, 0.0, 2.781], [1.553, 2.69, 2.781], [0.0, 0.0, 4.692], [-1.553, 2.69, 4.692], [3.106, 0.0, 4.687], [1.553, 2.691, 4.692], [1.551, 4.485, 5.259], [3.105, 1.791, 5.259], [-1.55, 4.484, 5.259], [-0.0, 1.794, 5.263], [1.549, 4.49, 7.179], [-1.545, 4.486, 7.178], [3.104, 1.788, 7.179], [0.0, 1.795, 7.183], [4.654, 2.693, 7.728], [3.108, 5.376, 7.728], [1.556, 2.695, 7.728], [3.106, 0.002, 7.746], [4.639, 2.693, 9.65], [1.561, 2.707, 9.65], [3.115, 5.365, 9.649], [3.106, 0.002, 9.71], [-0.003, 1.794, 10.201], [3.1, 1.818, 10.259], [-1.572, 4.47, 10.261], [1.576, 4.477, 10.26], [3.108, 0.002, 11.904], [5.243, 0.561, 12.576], [1.561, 1.574, 12.578], [-0.583, 3.256, 12.577], [1.546, 3.733, 13.335], [3.768, 2.166, 13.334], [-2.2, 4.872, 13.332], [3.108, 0.004, 14.148], [0.004, 1.796, 14.448], [-1.556, 3.366, 15.071], [2.142, 2.362, 15.072], [2.529, 5.041, 15.073], [0.664, 3.971, 15.872], [3.998, 1.279, 15.871], [1.556, 0.133, 15.871], [0.001, 1.795, 16.688], [3.109, 3.588, 16.933], [1.557, 5.157, 17.626], [-0.969, 4.147, 17.626], [2.524, 1.462, 17.627], [0.895, 3.073, 18.389], [4.659, 1.929, 18.388], [0.661, 0.381, 18.388], [3.107, 3.588, 19.206], [3.108, 0.001, 19.466], [1.555, 1.576, 20.153], [5.248, 0.559, 20.153], [-0.587, 3.251, 20.154], [-2.192, 4.872, 20.905], [1.538, 3.736, 20.905], [3.762, 2.154, 20.906], [3.106, 0.002, 21.788]]}, "structure_relaxed_in_r2scan": {"lattice_angstrom": [[6.212, 0.0, 0.0], [-3.106, 5.38, 0.0], [-0.001, 1.791, 37.231]], "species": ["Co", "Si", "Si", "Si", "Co", "Co", "Co", "Co", "Si", "Si", "Si", "Si", "N", "N", "N", "N", "Al", "Al", "Al", "Al", "N", "N", "N", "N", "Al", "Al", "Al", "Al", "N", "N", "N", "N", "Al", "Al", "Al", "Al", "N", "N", "N", "N", "Al", "Al", "Al", "Al", "N", "N", "N", "N", "Al", "Al", "Al", "Al", "N", "N", "N", "N", "Al", "Al", "Al", "Al", "N", "N", "N", "N", "Al", "Al", "Al", "Al", "N", "N", "N", "N", "Al", "Al", "Al", "Al", "N", "N", "N", "N", "Al", "Al", "Al", "Al", "Co", "Si", "Si", "Si", "Co", "Co", "Co", "Si", "Co", "Si", "Si", "Si", "Co", "Co", "Co", "Si", "Co", "Si", "Si", "Si", "Co", "Co", "Co", "Si", "Co", "Si", "Si", "Si", "Co", "Co", "Co", "Si"], "cartesian_positions_angstrom": [[6.213, 0.001, -15.282], [4.65, 1.586, -14.618], [2.515, 3.234, -14.618], [2.155, 0.56, -14.619], [-1.535, 3.892, -13.64], [1.03, 4.761, -13.639], [0.506, 2.109, -13.644], [3.106, 1.792, -13.008], [6.211, 0.003, -12.914], [-1.308, 2.42, -12.031], [-0.357, 5.303, -12.03], [1.665, 3.036, -12.03], [0.0, 0.0, -10.136], [-1.46, 2.655, -10.25], [-0.077, 5.316, -10.249], [1.536, 2.788, -10.249], [3.106, 1.793, -9.796], [0.057, 1.754, -9.617], [-1.616, 4.452, -9.617], [1.558, 4.553, -9.617], [3.105, 1.793, -7.839], [0.02, 1.804, -7.733], [1.533, 4.495, -7.734], [-1.554, 4.46, -7.733], [3.091, 0.008, -7.167], [4.659, 2.673, -7.168], [1.567, 2.698, -7.167], [-0.0, -0.0, -7.173], [0.0, 0.0, -5.274], [-1.558, 2.681, -5.27], [3.1, 0.009, -5.269], [1.563, 2.69, -5.269], [1.553, 4.487, -4.683], [3.106, 1.793, -4.668], [-1.557, 4.481, -4.682], [0.003, 1.791, -4.682], [1.553, 4.483, -2.781], [3.106, 1.793, -2.781], [-1.553, 4.483, -2.781], [0.0, 1.793, -2.781], [0.0, 0.0, -2.193], [-1.553, 2.69, -2.193], [3.106, 0.0, -2.193], [1.553, 2.69, -2.193], [0.0, 0.0, -0.294], [-1.553, 2.69, -0.294], [3.106, 0.0, -0.294], [1.553, 2.69, -0.294], [1.553, 4.483, 0.294], [3.106, 1.793, 0.294], [-1.553, 4.483, 0.294], [0.0, 1.793, 0.294], [1.553, 4.483, 2.193], [3.106, 1.793, 2.193], [-1.553, 4.483, 2.193], [0.0, 1.793, 2.193], [0.0, 0.0, 2.781], [-1.553, 2.69, 2.781], [3.106, 0.0, 2.781], [1.553, 2.69, 2.781], [0.0, 0.0, 4.68], [-1.553, 2.69, 4.68], [3.106, 0.0, 4.675], [1.553, 2.69, 4.68], [1.551, 4.484, 5.271], [3.106, 1.791, 5.271], [-1.551, 4.484, 5.271], [-0.0, 1.793, 5.275], [1.548, 4.485, 7.169], [-1.549, 4.486, 7.169], [3.106, 1.788, 7.169], [-0.0, 1.793, 7.175], [4.655, 2.693, 7.759], [3.105, 5.374, 7.759], [1.558, 2.691, 7.759], [3.106, -0.0, 7.776], [4.647, 2.701, 9.652], [1.569, 2.695, 9.651], [3.102, 5.364, 9.652], [3.106, -0.0, 9.683], [0.0, 1.794, 10.26], [3.118, 1.821, 10.3], [-1.583, 4.48, 10.3], [1.571, 4.459, 10.3], [3.106, -0.0, 11.888], [5.233, 0.587, 12.578], [1.533, 1.548, 12.578], [-0.554, 3.242, 12.578], [1.561, 3.738, 13.272], [3.747, 2.172, 13.272], [-2.202, 4.848, 13.271], [3.106, -0.001, 14.124], [0.0, 1.792, 14.414], [-1.571, 3.362, 15.04], [2.145, 2.368, 15.04], [2.532, 5.026, 15.04], [0.656, 3.967, 15.841], [4.0, 1.274, 15.841], [1.555, 0.137, 15.841], [0.0, 1.792, 16.661], [3.106, 3.586, 16.884], [1.554, 5.154, 17.594], [-0.972, 4.145, 17.594], [2.524, 1.458, 17.594], [0.906, 3.068, 18.365], [4.656, 1.939, 18.365], [0.651, 0.371, 18.365], [3.106, 3.585, 19.17], [3.106, -0.001, 19.455], [1.553, 1.571, 20.118], [5.244, 0.557, 20.118], [-0.586, 3.248, 20.119], [-2.191, 4.863, 20.888], [1.54, 3.738, 20.887], [3.755, 2.153, 20.886], [3.104, -0.001, 21.774]]}}], "notes_on_the_results": {"notes": ["the search could add or remove atoms at the chemical potentials given, as if from a reservoir, and the interface energy includes what that gained; had the two crystals been their only source, with pure elements left over, the same cells would give 2.92 J/m², or less if those elements reacted in turn"]}, "run_times": ["structure search with the learned potential PET-MAD (116 atoms): 695 s on 16 vCPUs (AMD EPYC).", "r²SCAN relaxation in our DFT code (116 atoms): 615 s on 16 vCPUs (Intel Xeon).", "r²SCAN single point in our DFT code (116 atoms): 1,275 s on 16 vCPUs (Intel Xeon)."]}